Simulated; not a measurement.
{"formula": "Cs8Au3Cl4", "space_group": "C2/m", "property": "magnetic ground state among collinear orders", "method": {"name": "r²SCAN+rVV10", "program": "dft", "known_error": "On insulators without a U in our tests, it told rightly whether a magnet has a net moment or is an antiferromagnet in 124 of 135, missed measured ordered moments by 0.4 μB on average, and gave an order to 9 of 22 that really have none. Its competing phases and elements may have used any of our builds. Put on one zero, their energies agreed within 0.13 meV per atom in nine of ten, but about one magnetic run in fifty ended in another state."}, "notes": ["The moments are spins alone, and a site's is that within a sphere whose radius is about 0.4 of its atom's shortest bond.", "A label such as Cs2 counts that element's sites, in the structure's order.", "The values leave out spin–orbit coupling.", "With spin–orbit coupling a gap in r²SCAN+rVV10 is usually too narrow, so it needn't be nearer the real one than the gap without."], "caution": "Some of these results are doubtful; see the notes after them.", "values": {"magnetic_order": "antiferromagnetic", "kind_of_order_is_decided_in_this_method": true, "net_moment_μB_per_formula_unit": 0.0, "site_moments_μB": {"Cs2": [0.01, -0.01], "Cs3": [0.01, -0.01], "Cs4": [0.01, -0.01]}, "list_of_orders": [{"order": "spins opposed in none of the Cs3–Cs4 pairs at 4.83 Å, half of the Cs2–Cs4 pairs at 4.87 Å, all of the Cs4–Cs4 pairs at 6.86 Å, none at 6.89 Å and half of the Cs3–Cs3 pairs at 6.95 Å", "energy_meV_per_magnetic_atom": -1.3}, {"order": "the ground state's order (spins opposed in all of the Cs3–Cs4 pairs at 4.83 Å, all of the Cs2–Cs4 pairs at 4.87 Å, none of the Cs4–Cs4 pairs at 6.86 Å, all at 6.89 Å and half of the Cs3–Cs3 pairs at 6.95 Å)", "energy_meV_per_magnetic_atom": -1.3}, {"order": "spins opposed in all of the Cs3–Cs4 pairs at 4.83 Å, none of the Cs2–Cs4 pairs at 4.87 Å, none of the Cs4–Cs4 pairs at 6.86 Å, all at 6.89 Å and half of the Cs3–Cs3 pairs at 6.95 Å", "energy_meV_per_magnetic_atom": -1.1}, {"order": "parallel spins", "energy_meV_per_magnetic_atom": 0}]}, "structure": {"cell": {"a": 14.052, "b": 14.082, "c": 9.892, "beta": 134.5}, "sites": [["Cs", "4g", 0, 0.2527, 0], ["Cs", "4h", 0, 0.2547, 0.5], ["Cs", "4i", 0.2566, 0, 0.5074], ["Cs", "4i", 0.2616, 0, 0.0136], ["Au", "2a", 0, 0, 0], ["Au", "4e", 0.25, 0.25, 0], ["Cl", "2b", 0, 0.5, 0], ["Cl", "2d", 0, 0.5, 0.5], ["Cl", "4f", 0.25, 0.25, 0.5]], "relaxed_in": "r²SCAN+rVV10", "starting_structure": "a calculated one from the Alexandria database"}, "ground_state": {"method": "r²SCAN+rVV10", "program": "dft", "energy_above_hull_meV_per_atom": 81}, "notes_on_the_results": {"notes": ["By their coarse meshes of k-points, the list's energies can be several meV off.", "Spins are opposed in all of the Cs3–Cs4 pairs at 4.83 Å and in all of the Cs2–Cs4 pairs at 4.87 Å. Each spin is spread over several atoms or lies between them. The spin density's absolute value adds up to 0.91 μB per formula unit, and the moments within atomic spheres, without their signs, to 0.09. The state that counts as parallel spins has a net moment of 1.00 μB per formula unit.", "This is the lowest state found from 18 collinear starts. The list's distances and energies, per magnetic atom, are from rougher runs with fewer k-points, on the structure relaxed from parallel spins. With the full k-points, and relaxed only where that promised a gain, this state lies 1.3 meV per magnetic atom below parallel spins. Relaxing this order promised next to no gain, so its structure is the one to which the parallel start relaxed. Most of the moment lies outside the spheres of the atoms that count as magnetic, so these energies aren't couplings between those atoms' spins. The list leaves out the starts that lost their opposed spins, or that were compared only on other k-points, and some higher states. With the full k-points, the start that is lowest in the list ends 0.1 meV per magnetic atom above this order, before either is relaxed. On the structure relaxed from parallel spins, this order lies 1.3 meV per magnetic atom below them with the full k-points, and 1.3 below them with a finer mesh. The atoms that count as magnetic here are 3/4 of the Cs.", "Another opposed order of its spins, which wasn't relaxed, may lie as low, and would have somewhat different moments and bands."]}}